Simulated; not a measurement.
{"formula": "VO2Te", "space_group": "C2/m", "property": "magnetic ordering temperature, exchange couplings and magnons", "method": {"name": "r²SCAN linear response, with a classical Monte Carlo", "program": "The DFT code and UppASD 6.0.2"}, "notes": ["These values belong to the calculated collinear order, which may well not be the real one, and another order would have others.", "The spins are turned slightly, with all the electrons free to relax, and the energy is mapped on E = −Σ J e·e over pairs of unit vectors, so a positive J favours parallel spins.", "The response leaves out the U with which the crystal was relaxed.", "The model leaves out anisotropy, which can hold a collinear order against a small gain.", "The Curie–Weiss temperature is much rougher than an ordering temperature, and can have the wrong sign where couplings compete.", "A coupling's neighbours are the number of such pairs that an atom of its first site has, on average.", "The values leave out spin–orbit coupling.", "The remaining notes are on the crystal's structure and ground state.", "r²SCAN+U can choose the wrong magnetic order, or give one to a crystal that really has none.", "With a U, an order of the d orbitals can distort a crystal far more than it really does."], "caution": "Some of these results are doubtful; see the notes after them.", "values": {"curie_temperature_K": null, "mean_field_temperature_K": null, "curie_weiss_temperature_K": 174, "model_keeps_the_order": false, "magnon_bandwidth_meV": null, "mean_spins_with_what_they_induce_μB": {"V": 2.32}, "chief_couplings": [{"pair": "V–V", "distance_Å": 3.08, "neighbours": 2, "J_meV": 15.2}, {"pair": "V–V", "distance_Å": 3.25, "neighbours": 4, "J_meV": 1.6}, {"pair": "V–V", "distance_Å": 6.16, "neighbours": 2, "J_meV": 1.0}, {"pair": "V–V", "distance_Å": 6.6, "neighbours": 4, "J_meV": 0.6}, {"pair": "V–V", "distance_Å": 6.75, "neighbours": 2, "J_meV": 1.3}, {"pair": "V–V", "distance_Å": 7.42, "neighbours": 4, "J_meV": 0.7}]}, "structure": {"cell": {"a": 5.717, "b": 3.081, "c": 6.745, "beta": 108.87}, "sites": [["V", "2a", 0, 0, 0], ["O", "4i", 0.3922, 0, 0.1564], ["Te", "2d", 0, 0.5, 0.5]], "relaxed_in": "r²SCAN+U (U = 1 eV on V)", "starting_structure": "a calculated one from the Alexandria database"}, "ground_state": {"method": "r²SCAN+U", "program": "dft", "energy_above_hull_meV_per_atom": 334, "magnetic_order": "ferromagnetic", "kind_of_order_is_decided_in_this_method": false}, "notes_on_the_results": {"notes": ["An oxide or a halide without a gap is often a false metal, whose couplings can be far from the real crystal's.", "In this calculation it is a metal.", "All of one atom's couplings add up to: V +45.1 meV. The model fades them out between 12 and 24 Å, and each sum is of the faded ones, though the chief couplings are given whole.", "Cooled in UppASD, the model ends in a spiral with a period of about 37 Å, 0.47 meV per spin below this order. That gain is 2.1% of the cooled state's energy. In that state the V–V pairs at 3.25 Å that are parallel in this order have a mean cosine of +0.89, and the V–V pairs at 15.02 Å that are parallel in this order have a mean cosine of −0.75.", "In a classical Monte Carlo (UppASD) the cooled state orders at 109 K, against 176 K in mean field. Since that state isn't the collinear order that was calculated, neither of its temperatures is given as a value.", "The response is on a k-mesh of 1,701 points, with a smearing of 0.1 eV.", "A metal's distant couplings converge slowly. In our test on 142 metals of up to 16 atoms, by the force theorem, a k-mesh 1.5 times as fine, with the couplings faded out by 36 Å, changed the mean-field temperature by a median 1%. It changed those stiffnesses and magnon speeds that we would give as values by a median 3%, and one in ten by over 14%, and it reversed the order's stability against small turns in 9 of the metals.", "The remaining notes are on the crystal's structure and ground state.", "The crystal's relaxation began in space group R-3m with 4 atoms in the primitive cell, and didn't keep that symmetry.", "The magnetic order is undecided, since the lowest states are too close to rank with confidence.", "The crystal comes out as a metal with its U, which suits insulators: a U favours moments, and an order of charges or orbitals that would open a gap can be missed."]}, "run_times": {"this_property": ["r²SCAN single point (4 atoms, 288 k-points, spin-polarised, light settings): 10 s on 4 vCPUs (AMD EPYC).", "r²SCAN single point with exchange couplings (4 atoms, 1,701 k-points, spin-polarised): 7.8 min on 4 vCPUs (Intel Xeon).", "UppASD, classical Heisenberg Monte Carlo temperature scan with the model's ground state (1 spin and 521 couplings per cell, supercells of some thousands of spins): 27 min on 2 vCPUs (Intel Xeon).", "Together these used 86 vCPU-minutes."]}}